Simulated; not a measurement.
{"property": "energy of a planar fault", "host": "Pd", "host_structure": "fcc", "fault": "inclusion of four hexagonally stacked layers on (1 1 1)", "series": ["The inclusion of four hexagonally stacked layers on (1 1 1) in fcc crystals", "Planar faults in fcc Pd"], "definition": "The energy is the excess over the perfect crystal, for each unit of the fault's area. The energy is the whole inclusion's, with both its faces.", "method": "r²SCAN, with plane waves and PAW, in a periodic cell of 13 atoms with no vacuum, and one fault in its 29 Å. The stacking defines the structure, so none was searched for. The atoms and the cell relaxed along the normal, keeping the threefold symmetry. The plane waves faded out smoothly about a cutoff of 390 eV, with Gaussian smearing of 0.2 eV, and energies are taken to zero width. It was relaxed on 22×22×2 k-points, and its energy is on 40×40×4. r²SCAN gives the perfect crystal a moment of up to 0.39 μB an atom, though it isn't a magnet, so every run was without spin. PBEsol, RPBE and LDA repeated it as single points on r²SCAN's structures, at 360, 360 and 360 eV. The structures were scaled by 0.992 for PBEsol, 1.018 for RPBE and 0.982 for LDA, which brings the pure host to that functional's own volume. There is no spin–orbit coupling, and no vibration or temperature. Neighbours are listed out to 3.37 Å, or to 1.22 times the nearest one's distance if that is more.", "known_errors": "Against measured intrinsic faults in eight fcc metals, three of them from compilations, the median error was 7% (11 mJ/m²) in r²SCAN, 9% in PBEsol and 21% in RPBE. Other stackings weren't checked, nor any hcp metal but Co. Cells half as long again moved 14 faults' energies by 1.2 mJ/m² (0.5%) on average, and at most by 9 (2.5%). A metal's expansion is an estimate, corrected by the finer mesh's stress and a guessed stiffness, and can differ by 0.05 Å from its relaxed structure's.", "fault_energy_mJ_per_m2": {"r2SCAN": 338, "PBEsol": 355, "RPBE": 272, "LDA": 387}, "agreement": "The methods agree on the sign. They span 115, or 34% of their mean size.", "at_the_fault_r2SCAN": {"energy_for_each_cell_of_the_plane_meV": 139.7, "area_of_that_cell_ang2": 6.62, "on_the_coarser_mesh_mJ_per_m2": 336, "expansion_along_the_normal_ang": 0.09, "before_relaxing_mJ_per_m2": 354, "layers_by_cubic_or_hexagonal_stacking": "ccccchhhhcccc", "nearest_inequivalent_atoms": [{"element": "Pd", "height_ang": -3.42, "stacking": "hexagonal", "neighbours_ang": "6 Pd at 2.765, 3 Pd at 2.774, 3 Pd at 2.785", "bader_charge_e": 0.0}, {"element": "Pd", "height_ang": -1.14, "stacking": "hexagonal", "neighbours_ang": "6 Pd at 2.765, 6 Pd at 2.785", "bader_charge_e": 0.0}]}, "perfect_crystal_r2SCAN": {"space_group": "Fm-3m (225)", "unstrained_cell_to_which_the_indices_refer": {"a_ang": 3.91, "b_ang": 3.91, "c_ang": 3.91, "alpha": 90.0, "beta": 90.0, "gamma": 90.0}, "bulk_modulus_at_fixed_shape_and_sites_GPa": 184, "atoms": [{"element": "Pd", "neighbours_ang": "12 Pd at 2.765", "bader_charge_e": 0.0}]}, "structure_r2SCAN": {"space_group": "P-3m1 (164)", "cell_ang": [[2.765, 0.0, 0.0], [1.382, 2.394, 0.0], [0.0, 0.0, 29.435]], "atoms_ang": ["Pd 0.000 0.000 -0.041", "Pd 2.765 1.596 2.216", "Pd 1.382 0.798 4.473", "Pd 0.000 0.000 6.730", "Pd 2.765 1.596 8.984", "Pd 1.382 0.798 11.252", "Pd 2.765 1.596 13.535", "Pd 1.382 0.798 15.817", "Pd 2.765 1.596 18.100", "Pd 1.382 0.798 20.368", "Pd 0.000 0.000 22.622", "Pd 2.765 1.596 24.879", "Pd 1.382 0.798 27.136"]}, "run_times": ["r²SCAN relaxation of the perfect crystal, in the DFT code (1 atoms): 13 s on 8 vCPUs (AMD EPYC).", "r²SCAN relaxation of a fault, with single points of it and of the perfect crystal, in the DFT code (13 atoms): 270 s on 16 vCPUs (Intel Xeon).", "PBEsol search for the perfect crystal's volume, in the DFT code (1 atoms): 3 s on 8 vCPUs (AMD EPYC).", "PBEsol single points on r²SCAN's structures, in the DFT code (13 atoms): 42 s on 16 vCPUs (AMD EPYC).", "RPBE search for the perfect crystal's volume, in the DFT code (1 atoms): 6 s on 8 vCPUs (AMD EPYC).", "RPBE single points on r²SCAN's structures, in the DFT code (13 atoms): 48 s on 16 vCPUs (Intel Xeon).", "LDA search for the perfect crystal's volume, in the DFT code (1 atoms): 5 s on 8 vCPUs (AMD EPYC).", "LDA single points on r²SCAN's structures, in the DFT code (13 atoms): 37 s on 16 vCPUs (Intel Xeon)."]}